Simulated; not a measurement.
{"formula": "Cs2KSmCl6", "space_group": "Fm-3m", "property": "relaxed structure and formation energy", "method": {"name": "r²SCAN+rVV10", "program": "our DFT code", "known_error": "On compounds with a large volume per atom in our tests, it missed measured formation enthalpies by 0.06 eV per atom and volumes by 1.7% on average. Its competing phases and elements may have used one too. Put on one zero, their energies agreed within 0.13 meV per atom in nine of ten, but about one magnetic run in fifty ended in another state."}, "notes": ["A learned potential took the relaxation's first steps, and DFT finished it. No distortion of lower symmetry was looked for, except any that an order of spins or orbitals brings, so the crystal may be unstable against one.", "The hull is built from a list of measured and predicted phases of these elements, in the same method. Most of those were relaxed by a learned potential and then loosely by DFT, which in a few left the potential's cell as it was.", "The formation energy is relative to bcc Cs, bcc K, rhombohedral Sm and Cl₂ molecules.", "A real form can lie above another if it is made at high pressure or temperature. DFT can also misrank two forms, as r²SCAN puts rutile above anatase, and hcp Co above bcc.", "Sm is calculated as trivalent, with its 4f electrons held in the core, so their moment and levels are left out. Its PAW file is pslibrary's, regenerated with an added f projector that was set by agreement with VASP.", "Holding 4f in the core leaves false steps in formation energy from one lanthanide to the next. The energy above the hull mostly cancels these steps. A frozen 4f shell overstates the lanthanides' contraction. In our r²SCAN tests against measured cells, insulators' volumes were typically 2% too large with Pr or Nd and 1 to 2% too small with Dy to Tm, against 0.5% too large with Y, La or Lu. Sm's empty 4f level may really lie below the conduction band, and narrow the gap.", "The gap in r²SCAN+rVV10 is usually too narrow, unless a real 4f level lies inside it."], "caution": "Some of these results are doubtful; see the notes after them.", "structure": {"cell": {"a": 11.189}, "sites": [["Cs", "8c", 0.25, 0.25, 0.25], ["K", "4a", 0, 0, 0], ["Sm", "4b", 0.5, 0.5, 0.5], ["Cl", "24e", 0.2613, 0, 0]], "relaxed_in": "r²SCAN+rVV10", "before_relaxation": {"source": "a calculated one from the Materials Project", "space_group": "Fm-3m", "cell": {"a": 11.468}, "sites": [["Cs", "8c", 0.25, 0.25, 0.25], ["K", "4a", 0, 0, 0], ["Sm", "4b", 0.5, 0.5, 0.5], ["Cl", "24e", 0.2645, 0, 0]]}}, "values": {"formation_energy_eV_per_atom": -2.517, "energy_above_hull_meV_per_atom": 24, "band_gap_eV": 5.67, "gap_is_direct": true, "least_direct_gap_eV": 5.67, "density_g_per_cm3": 3.17, "volume_Å3_per_atom": 35.02, "magnetic_order_without_4f_moments": "none", "dimensions_of_bonding": 3, "is_polar": false, "nearest_neighbours_Å": {"Sm–Cl": 2.67, "K–Cl": 2.92, "Cs–Cl": 3.96}, "neighbours": {"Cs": "12 Cl at 3.96 Å [CsCl₁₂ cuboctahedron]", "K": "6 Cl at 2.92 Å [KCl₆ octahedron]", "Sm": "6 Cl at 2.67 Å [SmCl₆ octahedron]", "Cl": "1 Sm at 2.67 Å, 1 K at 2.92 Å and 4 Cs at 3.96 Å"}, "lowest_mixture_of_other_formulas": [{"formula": "Cs3SmCl6", "space_group": "C2/c", "share_of_atoms": 0.5, "formation_energy_eV_per_atom": -2.551, "structure_is_by_analogy": true}, {"formula": "K2SmCl5", "space_group": "Pnma", "share_of_atoms": 0.4, "formation_energy_eV_per_atom": -2.577, "structure_is_from": "the Materials Project"}, {"formula": "CsCl", "space_group": "Pm-3m", "share_of_atoms": 0.1, "formation_energy_eV_per_atom": -2.341, "structure_is_from": "the Materials Project"}], "energy_above_that_mixture_meV_per_atom": 24}, "notes_on_the_results": {"notes": ["Another structure of this formula, one from Alexandria in space group P2_1/c, lies 15 meV per atom below the crystal. That structure has a formation energy of −2.533 eV per atom and 34.6 Å³ per atom, and is listed with 20 atoms in its primitive cell. On its own mesh of k-points, that structure's gap is 5.8 eV in r²SCAN+rVV10.", "The relaxed crystal is itself among the listed phases, one from the Materials Project, and the Materials Project or the COD lists a sample in its space group.", "No moments survive from a start with parallel spins.", "The band gap is direct, at Γ."]}, "run_times": {"relaxation_and_ground_state": ["Our DFT code, r²SCAN+rVV10 single point (10 atoms, 3×3×3 k-mesh, spin-polarised): 10 s on 4 vCPUs (AMD EPYC).", "Our DFT code, r²SCAN+rVV10 relaxation (10 atoms, 3×3×3 k-mesh, 5 steps): 13 s on 4 vCPUs (AMD EPYC).", "Our DFT code, r²SCAN+rVV10 relaxation (10 atoms, 5×5×5 k-mesh, 2 steps): 9 s on 16 vCPUs (AMD EPYC).", "Our DFT code, r²SCAN+rVV10 single point with band energies, 2 runs (10 atoms, 3×3×3 k-mesh): 8 s (bands at 2 k-points) and 12 s (bands at 20 k-points) on 4 vCPUs (AMD EPYC).", "Together these used 5.3 vCPU-minutes."]}}